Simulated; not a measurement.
{"formula": "CrPd2Ag", "space_group": "P4/mmm", "property": "orbital make-up of the electronic states", "method": {"name": "r²SCAN, with Löwdin's projections of the states", "program": "our DFT code", "known_error": "In our tests on 61 crystals, our DFT code and VASP agreed within 0.05 eV on a centre and 1 point on a share nine times in ten, but another choice of orbitals often changes a share by 10 to 60% of itself, and typically moves a centre by 0.1 eV, or by 0.3 for an early metal's d and 0.7 for a metal's p."}, "notes": ["Our DFT code projects the states on free atoms' orbitals, made orthogonal by Löwdin's method, and our own script averages over energy, so counts and shares are approximate.", "A shell's centre is the mean energy of the middle 80% of its filled states, over all its element's atoms, and its marks are the means around their 10% and 90% points. Its count includes its share of the bonds, so a formally empty shell has one too.", "Energies are from the Fermi level, and states are counted down to −12 eV, or −17 for Cr 3d. A shell may have gaps between its marks, so its centre is a mean and needn't be a level. Weight in a distant band can pull a mark far out, and the centre too.", "Densities of states are of both spins, and are converged to about 5%, except beside narrow peaks and in dips. Those at the Fermi level are averaged over about 0.1 eV, so beside a steep edge they take in its tail.", "The rest of the states lies in shells that aren't named, such as most elements' outer s, or in no orbital, as between the atoms. Most metals' empty p shells aren't projected on, so their neighbours' counts and shares take in part of that weight.", "The remaining notes are on the crystal's structure and ground state.", "r²SCAN puts the magnetic metals Cr, Fe and Co too low in energy beside many of their compounds, so one that has been made can seem unstable, most of all where that element is among its competing phases.", "r²SCAN can give a metal moments that are too large, or that the real one lacks, and can choose the wrong order."], "structure": {"cell": {"a": 4.039, "c": 3.78}, "sites": [["Cr", "1a", 0, 0, 0], ["Pd", "2e", 0, 0.5, 0.5], ["Ag", "1c", 0.5, 0.5, 0]], "relaxed_in": "r²SCAN", "starting_structure": "a calculated one from the Alexandria database"}, "values": {"filled_shells": {"Cr 3d": {"electrons_per_atom": 4.9, "centre_eV": -1.62, "lower_mark_eV": -4.1, "upper_mark_eV": -0.4}, "Pd 4d": {"electrons_per_atom": 9.4, "centre_eV": -2.63, "lower_mark_eV": -4.7, "upper_mark_eV": -1.0}, "Ag 4d": {"electrons_per_atom": 9.8, "centre_eV": -4.81, "lower_mark_eV": -5.6, "upper_mark_eV": -2.4}}, "states_at_the_fermi_level_per_eV_per_atom": 0.6, "mean_states_per_eV_per_atom_in_ranges_from_the_fermi_level": {"−1.5 to 0 eV": 1.2, "−0.3 to 0 eV": 0.71, "0 to 0.3 eV": 0.47, "0 to 1.5 eV": 0.35}, "shares_at_the_fermi_level_percent": {"Cr 3d": 42, "Pd 4d": 36, "Ag 4d": 3, "the rest": 20}, "states_at_the_fermi_level_per_eV_per_atom_of_its_element": {"Cr 3d": 1.0, "Pd 4d": 0.43, "Ag 4d": 0.064}}, "ground_state": {"method": "r²SCAN", "program": "our DFT code", "energy_above_hull_meV_per_atom": 41, "magnetic_order": "antiferromagnetic"}, "notes_on_the_results": {"notes": ["Within 1.5 eV of the Fermi level the density of states, per eV and atom and averaged over about 0.1 eV, is highest (1.58) at −0.75 eV. Within 1.5 eV of the Fermi level it is lowest (0.25) at +1.35 eV."]}, "run_times": {"this_property": ["Our DFT code, r²SCAN single point with density of states (8 atoms, 9×9×9 k-mesh, 16×16×16 k-mesh for the density of states, spin-polarised): 72 s on 16 vCPUs (Intel Xeon)."]}}